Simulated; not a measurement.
{"formula": "TiVMoIr", "space_group": "F-43m", "property": "Bader charges", "method": {"name": "r²SCAN, with Bader's analysis of the density", "program": "our DFT code", "known_error": "In our tests on over 100 crystals, our DFT code's and VASP's mean charges of an element differed by 0.01 e in the median, and by about 0.3 e at most, in perchlorates, where our DFT code's match a calculation with all the electrons."}, "notes": ["A Bader charge is not an oxidation state: in a salt it's usually smaller, and in an alloy it also counts how the atoms share the space.", "Our own script averages the atoms' charges, and gives any maximum of the density on a bond between two like atoms of a non-metal or metalloid to those atoms.", "Electrons between the atoms, as in an electride, count as an atom's unless the density has a maximum there.", "The values leave out spin–orbit coupling."], "values": {"mean_charges_e": {"Ti": 1.39, "V": 1.04, "Mo": -0.32, "Ir": -2.11}, "mean_basin_volumes_Å3": {"Ti": 8.9, "V": 9.8, "Mo": 16.8, "Ir": 22.1}}, "structure": {"cell": {"a": 6.133}, "sites": [["Ti", "4a", 0, 0, 0], ["V", "4b", 0.5, 0.5, 0.5], ["Mo", "4c", 0.25, 0.25, 0.25], ["Ir", "4d", 0.75, 0.75, 0.75]], "relaxed_in": "r²SCAN", "starting_structure": "a calculated one from the Alexandria database"}, "ground_state": {"method": "r²SCAN", "program": "our DFT code", "energy_above_hull_meV_per_atom": 9, "magnetic_order": "none"}, "notes_on_the_results": {"notes": ["The remaining notes are on the crystal's structure and ground state.", "Spin–orbit coupling takes the ground state's density of states at the Fermi level from 0.26 to 0.11 per eV per atom."]}, "run_times": {"this_property": ["Our DFT code, r²SCAN single point with Bader charges (4 atoms, 15×15×15 k-mesh): 13 s on 4 vCPUs (AMD EPYC)."]}}